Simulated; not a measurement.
{"formula": "SrHfS3", "space_group": "Pnma", "property": "band gap", "method": {"name": "HSE06, without phonons or spin–orbit coupling, but for the values that name the coupling", "program": "dft", "known_error": "In our tests on 150 semiconductors to which it gave 1 to 4 eV, HSE06 missed the measured gap by 0.3 eV on average, and was up to about 1 eV too narrow in ionic ones."}, "notes": ["The change that spin–orbit coupling makes to the gap is from HSE06 made self-consistent with it.", "In our tests on 16 gaps under 4 eV, HSE06 with the coupling was 0.2 eV narrower than measured on average, and it can be 1 eV narrower in an ionic crystal."], "caution": "The crystal's structure or ground state is in some doubt; see the notes after the results.", "values": {"band_gap_eV": 2.32, "gap_type": "direct", "valence_top_at": "Γ", "conduction_bottom_at": "Γ", "least_direct_gap_eV": 2.32, "band_gap_with_spin_orbit_eV": 2.22, "least_direct_gap_with_spin_orbit_eV": 2.22}, "structure": {"cell": {"a": 7.088, "b": 9.746, "c": 6.741}, "sites": [["Sr", "4c", 0.0768, 0.25, 0.4768], ["Hf", "4a", 0, 0, 0], ["S", "4c", 0.4823, 0.25, 0.5941], ["S", "8d", 0.1981, 0.548, 0.694]], "relaxed_in": "r²SCAN", "starting_structure": "a calculated one from the Materials Project"}, "ground_state": {"method": "r²SCAN", "program": "dft", "energy_above_hull_meV_per_atom": 7, "band_gap_eV": 1.82, "band_gap_with_spin_orbit_eV": 1.71, "magnetic_order": "none"}, "notes_on_the_results": {"notes": ["The remaining notes are on the crystal's structure and ground state.", "The crystal lies 7 meV per atom above another structure of this formula, one from OQMD in space group Pnma too but with its atoms arranged differently."]}, "run_times": {"this_property": ["HSE06 single point with band energies (20 atoms, 24 k-points, bands at 5 k-points): 46 s on 16 vCPUs (AMD EPYC).", "HSE06 single point (20 atoms, 8 k-points): 9 s on 16 vCPUs (AMD EPYC).", "HSE06+SOC single point (20 atoms, 8 k-points): 60 s on 16 vCPUs (AMD EPYC).", "Together these used 31 vCPU-minutes."]}}